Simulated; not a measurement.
{"formula": "HfTi4Nb2", "space_group": "R-3m", "property": "relaxed structure and formation energy", "method": {"name": "r²SCAN", "program": "dft", "known_error": "On alloys and other crystals with few anions or none in our tests, it missed measured formation enthalpies by 0.05 eV per atom and volumes by 1.5% on average. Its competing phases and elements may have used any of our builds. Put on one zero, their energies agreed within 0.13 meV per atom in nine of ten, but about one magnetic run in fifty ended in another state."}, "notes": ["A learned potential took the relaxation's first steps, and DFT finished it. No distortion of lower symmetry was looked for, except any that an order of spins or orbitals brings, so the crystal may be unstable against one.", "The values with spin–orbit coupling rest on a further run, with no atom moved and the spins started along c. All the others leave it out.", "The hull is built from a list of measured and predicted phases of these elements, in the same method. Most of those were relaxed by a learned potential and then loosely by DFT, which in a few left the potential's cell as it was.", "In our tests the cohesive energies of 22 transition metals missed by 0.4 eV per atom on average, and a compound carries its elements' errors in proportion.", "The states at the Fermi level are averaged over about 0.1 eV.", "A label such as Ti1 counts that element's sites, in the structure's order.", "The formation energy is relative to hcp Hf, ω-Ti (lower in r²SCAN than its usual form) and bcc Nb.", "Our list of phases has no other structure of this formula, so none was compared.", "r²SCAN can give a metal moments that are too large, or that the real one lacks, and can choose the wrong order."], "structure": {"cell": {"a": 4.672, "c": 20.427}, "sites": [["Hf", "3a", 0, 0, 0], ["Ti", "6c", 0, 0, 0.2833], ["Ti", "6c", 0, 0, 0.4289], ["Nb", "6c", 0, 0, 0.1473]], "relaxed_in": "r²SCAN", "before_relaxation": {"source": "a calculated one from the Alexandria database", "space_group": "R-3m", "cell": {"a": 4.639, "c": 20.689}, "sites": [["Hf", "3a", 0, 0, 0], ["Ti", "6c", 0, 0, 0.2714], ["Ti", "6c", 0, 0, 0.4221], ["Nb", "6c", 0, 0, 0.1387]]}}, "values": {"formation_energy_eV_per_atom": 0.073, "energy_above_hull_meV_per_atom": 81, "cohesive_energy_eV_per_atom": 5.35, "band_gap_eV": 0.0, "states_at_fermi_level_per_eV_per_atom": 1.13, "unenhanced_sommerfeld_coefficient_mJ_per_K2_per_mol_of_atoms": 2.66, "density_g_per_cm3": 7.17, "volume_Å3_per_atom": 18.38, "magnetic_order": "antiferromagnetic", "kind_of_order_is_decided_in_this_method": true, "net_moment_μB_per_formula_unit": 0.0, "formation_energy_with_spin_orbit_eV_per_atom": 0.071, "band_gap_with_spin_orbit_eV": 0.0, "states_at_fermi_level_with_spin_orbit_per_eV_per_atom": 1.13, "dimensions_of_bonding": 3, "is_polar": false, "nearest_neighbours_Å": {"Ti–Nb": 2.78, "Ti–Ti": 2.85, "Hf–Ti": 2.88}, "neighbours": {"Hf": "12 Ti (6 at 2.88 and 6 at 3.33 Å) and 2 Nb at 3.01 Å", "Ti1": "4 Nb (1 at 2.78 and 3 at 3.35 Å), 7 Ti (3 at 2.85, 1 at 2.97 and 3 at 3.38 Å) and 3 Hf at 2.88 Å", "Ti2": "5 Ti (3 at 2.85, 1 at 2.90 and 1 at 2.97 Å), 6 Nb (3 at 2.90 and 3 at 3.27 Å) and 3 Hf at 3.33 Å", "Nb": "10 Ti (4 at 2.78 to 2.90 and 6 at 3.27 to 3.35 Å), 3 Nb at 2.81 Å and 1 Hf at 3.01 Å"}, "lowest_mixture_of_other_formulas": [{"formula": "HfTi2", "space_group": "P6/mmm", "share_of_atoms": 0.429, "formation_energy_eV_per_atom": -0.017, "structure_is_from": "OQMD"}, {"formula": "Nb", "share_of_atoms": 0.286}, {"formula": "Ti", "share_of_atoms": 0.286}], "energy_above_that_mixture_meV_per_atom": 81}, "run_times": {"relaxation_and_ground_state": ["The learned potential PET-MAD, first guess at the structure, which DFT may not use (7 atoms): 11 s on 4 vCPUs (AMD EPYC).", "r²SCAN single point, 11 runs: from 12 s (7 atoms, 108 k-points, spin-polarised) to 57 s (14 atoms, 128 k-points, spin-polarised, light settings) on 4 vCPUs (Intel Xeon), summing to 6.0 min.", "r²SCAN single point, 10 runs (spin-polarised): from 10 s (7 atoms, 864 k-points) to 35 s (14 atoms, 128 k-points, light settings) on 16 vCPUs, summing to 3.9 min.", "r²SCAN relaxation, 2 runs (spin-polarised): 19 s (7 atoms, 320 k-points, 9 steps) and 31 s (14 atoms, 169 k-points, 7 steps) on 16 vCPUs (Intel Xeon).", "r²SCAN relaxation (7 atoms, 320 k-points, 9 steps): 32 s on 4 vCPUs (Intel Xeon).", "r²SCAN single point (14 atoms, 128 k-points, spin-polarised, light settings): 71 s on 4 vCPUs (Intel Xeon).", "r²SCAN single point (14 atoms, 128 k-points, spin-polarised, light settings): 16 s on 16 vCPUs (AMD EPYC).", "r²SCAN relaxation, 2 runs (14 atoms, 160 k-points, spin-polarised, 12 steps): 9.5 to 10 min each on 16 vCPUs (Intel Xeon).", "r²SCAN single point with band energies (14 atoms, 432 k-points, bands at 88 k-points, spin-polarised): 27 s on 16 vCPUs (AMD EPYC).", "r²SCAN single point with density of states (14 atoms, 100 k-points, 800-point k-mesh for the density of states, spin-polarised): 16 s on 16 vCPUs (AMD EPYC).", "r²SCAN+SOC single point with density of states (14 atoms, 100 k-points, 800-point k-mesh for the density of states): 80 s on 16 vCPUs (Intel Xeon).", "Together these used 7.6 vCPU-hours."]}}